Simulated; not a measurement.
{"formula": "Cr8Ir", "space_group": "I4/mmm", "property": "altermagnetism and spin splitting", "method": {"name": "r²SCAN", "program": "dft", "known_error": "Its classing of a given order agreed with a second analysis for all 137 antiferromagnets in our tests, so it is as sure as the calculated order and structure."}, "notes": ["The values leave out spin–orbit coupling.", "The remaining notes are on the crystal's structure and ground state.", "r²SCAN puts the magnetic metals Cr, Fe and Co too low in energy beside many of their compounds, so one that has been made can seem unstable, most of all where that element is among its competing phases.", "r²SCAN can give a metal moments that are too large, or that the real one lacks, and can choose the wrong order.", "r²SCAN's large moments on Cr made several metals' volumes over 5% too large in our tests."], "values": {"is_altermagnet": false, "largest_spin_moment_within_a_sphere_μB": 2.57, "best_other_order_less_best_altermagnet_meV_per_magnetic_atom": -370}, "structure": {"cell": {"a": 8.928, "c": 2.976}, "sites": [["Cr", "8h", 0.3298, 0.3298, 0], ["Cr", "8i", 0.332, 0, 0], ["Ir", "2a", 0, 0, 0]], "relaxed_in": "r²SCAN", "starting_structure": "a calculated one from the Alexandria database"}, "ground_state": {"method": "r²SCAN", "program": "dft", "energy_above_hull_meV_per_atom": 61, "magnetic_order": "antiferromagnetic"}, "notes_on_the_results": {"notes": ["In the calculated order, spins are opposed in all of the Cr1–Cr1 pairs at 2.50 Å and in all of the Cr1–Cr2 pairs at 2.57 Å. An element's sites are numbered as they come in the structure. The real crystal's pattern can be another.", "It isn't an altermagnet, since a translation takes one spin's atoms to the other's, which makes the two spins' bands the same at every k-point. Of the orders that were searched, the best altermagnet lies 370 meV per Cr higher. That compares the best order of each sort on the structure and k-points of the search's rougher runs, and so leaves out what each gains by relaxing."]}}